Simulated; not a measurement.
{"formula": "La2Pd2GeAs", "space_group": "P-6m2", "property": "Bader charges", "method": {"name": "r²SCAN, with Bader's analysis of the density", "program": "our DFT code", "known_error": "In our tests on over 100 crystals, our DFT code's and VASP's mean charges of an element differed by 0.01 e in the median, and by about 0.3 e at most, in perchlorates, where our DFT code's match a calculation with all the electrons."}, "notes": ["Sites are numbered by element in the order of the structure's list, and are given only where an element's atoms differ by 0.05 e or more.", "A Bader charge is not an oxidation state: in a salt it's usually smaller, and in an alloy it also counts how the atoms share the space.", "Our own script averages the atoms' charges, and gives any maximum of the density on a bond between two like atoms of a non-metal or metalloid to those atoms.", "Electrons between the atoms, as in an electride, count as an atom's unless the density has a maximum there."], "values": {"mean_charges_e": {"La": 1.64, "Pd": -0.79, "Ge": -0.76, "As": -0.96}, "charges_of_unlike_sites_e": {"Pd1": -0.67, "Pd2": -0.9}, "mean_basin_volumes_Å3": {"La": 21.9, "Pd": 22.6, "Ge": 23.6, "As": 24.3}}, "structure": {"cell": {"a": 4.371, "c": 8.28}, "sites": [["La", "2g", 0, 0, 0.2488], ["Pd", "1c", "1/3", "2/3", 0], ["Pd", "1f", "2/3", "1/3", 0.5], ["Ge", "1d", "1/3", "2/3", 0.5], ["As", "1e", "2/3", "1/3", 0]], "relaxed_in": "r²SCAN", "starting_structure": "a calculated one from the Open Quantum Materials Database"}, "ground_state": {"method": "r²SCAN", "program": "our DFT code", "energy_above_hull_meV_per_atom": 23, "magnetic_order": "none"}, "run_times": {"this_property": ["Our DFT code, r²SCAN single point with Bader charges (6 atoms, 726 k-points): 22 s on 4 vCPUs (AMD EPYC)."]}}